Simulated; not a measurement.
{"formula": "Ta5Nb2Pt", "space_group": "C2/m", "property": "plasma frequency and Fermi velocity", "method": {"name": "r²SCAN", "program": "The DFT code and BoltzTraP2 26.3.1", "known_error": "In our tests on 28 metals, its plasma frequencies missed the measured ones by 13% in the median and were mostly too high, most of all in the magnets Fe and FeSn, at 1.7 and 2.6 times the measured."}, "notes": ["BoltzTraP2 interpolated the bands from 9760 irreducible k-points. The sums over the Fermi surface are at 300 K, without spin–orbit coupling. The plasma frequency is Drude's, unscreened. All electrons are taken to have one mean free path λ, which isn't calculated. Correlations that make electrons heavier are left out."], "values": {"plasma_frequency_eV": 4.4, "rms_fermi_velocity_1e5_m_per_s": 4.17, "resistivity_times_mean_free_path_1e-16_ohm_m2": 11.5, "lowest_plasma_frequency_eV": 4.12, "highest_plasma_frequency_eV": 4.64, "resistivity_times_mean_free_path_along_best_axis_1e-16_ohm_m2": 10.4, "resistivity_times_mean_free_path_along_worst_axis_1e-16_ohm_m2": 12.5}, "structure": {"cell": {"a": 10.863, "b": 9.131, "c": 2.867, "beta": 99.56}, "sites": [["Ta", "2a", 0, 0, 0], ["Ta", "8j", 0.1266, 0.2485, 0.7404], ["Nb", "4i", 0.2511, 0, 0.4911], ["Pt", "2b", 0, 0.5, 0]], "relaxed_in": "r²SCAN", "starting_structure": "a calculated one from the Alexandria database"}, "ground_state": {"method": "r²SCAN", "program": "dft", "energy_above_hull_meV_per_atom": 68, "magnetic_order": "none"}, "notes_on_the_results": {"notes": ["The plasma frequency is 4.64 eV at 28° from c, 4.42 along b and 4.12 at 23° from [101], with a root mean square of 4.40. On their own k-mesh, these sums have 0.75 states per eV and atom at the Fermi level.", "The resistivity times λ is 10.4 × 10⁻¹⁶ Ω m² at 17° from c, 11.9 along b and 12.5 at 17° from the normal to the bc plane, with a harmonic mean of 11.5."]}, "run_times": {"this_property": ["r²SCAN single point with band energies, 17 runs (8 atoms, 336 k-points): from 11 s (bands at 167 k-points) to 29 s (bands at 1,394 k-points) on 16 vCPUs (AMD EPYC), summing to 5.8 min.", "BoltzTraP2, band interpolation and Boltzmann transport, 3 runs (8 atoms, 8 bands): from 5 s (167 irreducible k-points) to 11 s (1,160 irreducible k-points) on 4 vCPUs (AMD EPYC), summing to 22 s.", "BoltzTraP2, band interpolation and Boltzmann transport, 2 runs (8 atoms, 8 bands): 35 s (3,471 irreducible k-points) and 4.3 min (9,760 irreducible k-points) on 32 vCPUs (Intel Xeon).", "Together these used 4.2 vCPU-hours."]}}